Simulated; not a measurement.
{"formula": "Ba2SrCa", "space_group": "Pmmm", "property": "orbital make-up of the electronic states", "method": {"name": "r²SCAN, with Löwdin's projections of the states", "program": "our DFT code", "known_error": "In our tests on 61 crystals, our DFT code and VASP agreed within 0.05 eV on a centre and 1 point on a share nine times in ten, but another choice of orbitals often changes a share by 10 to 60% of itself, and typically moves a centre by 0.1 eV, or by 0.3 for an early metal's d and 0.7 for a metal's p."}, "notes": ["Our DFT code projects the states on free atoms' orbitals, made orthogonal by Löwdin's method, and our own script averages over energy, so counts and shares are approximate."], "caution": "Some of these results are doubtful; see the notes after them.", "values": {"filled_shells": null, "shares_at_the_fermi_level_percent": null}, "structure": {"cell": {"a": 5.056, "b": 6.896, "c": 6.628}, "sites": [["Ba", "1a", 0, 0, 0], ["Ba", "1d", 0.5, 0, 0.5], ["Sr", "1f", 0.5, 0.5, 0], ["Ca", "1g", 0, 0.5, 0.5]], "relaxed_in": "r²SCAN", "starting_structure": "a calculated one from the Alexandria database"}, "ground_state": {"method": "r²SCAN", "program": "our DFT code", "energy_above_hull_meV_per_atom": 30, "magnetic_order": "ferromagnetic"}, "notes_on_the_results": {"notes": ["A run for this analysis departs from the ground state's: a moment differs by 0.20 μB. So one of the two isn't converged, or they are in different states. For that reason its figures, which follow, don't count as the crystal's values. Filled states per atom, of the shells that this analysis covers, with their centre, and in brackets their mean energies around the 10% and the 90% mark: Ba 5p, 6.0 electrons at −14.60 eV (−14.84 to −14.43). Energies are from the Fermi level, and states are counted down to −17 eV. A shell may have gaps between its marks, and a little weight in a distant band can pull either one far out.", "A run for this analysis departs from the ground state's: a moment differs by 0.20 μB. So one of the two isn't converged, or they are in different states. For that reason its figures, which follow, don't count as the crystal's values. States at the Fermi level, per eV and per atom of each element: Ba 5d 0.789, Sr 4d 0.552 and Ca 3d 0.376. So the states there are 55% Ba 5d, 19% Sr 4d, 13% Ca 3d and 13% in other orbitals. The d shells of Ba, Sr and Ca are wide enough to take in part of their neighbours' states, so their shares can be too high. All the states, of both spins, per eV and atom: 0.723 at the Fermi level. Below it they average 1.336 over 0.3 eV and 0.966 over 1.5 eV, and above it 1.400 and 1.896. Averaged over about 0.1 eV, the curve that gives those means has 1.183 at its own Fermi level, so the figures at the Fermi level depend much on how the states are smeared and sampled. Within 1.5 eV of the Fermi level, and averaged over about 0.1 eV, that density is highest (2.37) at +0.85 eV. It is lowest (0.55) at −1.30 eV.", "The remaining notes are on the crystal's structure and ground state.", "DFT often gives a metal weak moments that the real one lacks, so this one's may not be real."]}, "run_times": {"this_property": ["Our DFT code, r²SCAN single point with density of states, 8 runs (4 atoms, 1,300-point k-mesh for the density of states, spin-polarised): from 40 s (210 k-points) to 2.1 min (704 k-points) on 16 vCPUs (Intel Xeon), summing to 9.6 min.", "Of these, the runs added for the analysis of the shells (methods run: r²SCAN) used 65 vCPU-minutes.", "Of these, the runs added for the analysis of the Fermi level (methods run: r²SCAN) used 89 vCPU-minutes.", "A calculation may also rest on runs that weren't added for it."]}}